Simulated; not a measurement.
{"formula": "TlOs(PO4)2", "space_group": "P-3", "property": "effective masses", "method": {"name": "r²SCAN without spin–orbit coupling or phonons, as the bare bands' conductivity masses, averaged over each edge's carriers at 300 K", "program": "The DFT code and BoltzTraP2 26.3.1"}, "notes": ["A carrier's mass is the harmonic mean over directions.", "The distance to the next band is the least at one k-point, among the states within 0.1 eV of the edge.", "The masses are averaged over magnetic domains.", "Spin–orbit coupling on its heavy atoms can change the masses markedly.", "The moments are held in their order, which a real crystal may have lost at 300 K. Another order, even of nearly the same energy, can halve or double a heavy mass.", "Values are capped at 50 mₑ. A heavier mass is only rough, and the interpolation's noise can make it far too light.", "The remaining notes are on the crystal's structure and ground state.", "With spin–orbit coupling a gap in r²SCAN is usually too narrow, so it needn't be nearer the real one than the gap without.", "The magnetic orders were compared without spin–orbit coupling, which is strong on Os, and can change which is lowest.", "r²SCAN can choose the wrong magnetic order, or give one to a crystal that really has none."], "caution": "Some of these results are doubtful; see the notes after them.", "values": {"electron_mass_mₑ": 4.0, "electron_masses_by_direction_mₑ": {"in the ab plane": 2.7, "along c": "over 50"}, "electron_density_of_states_mass_mₑ": 8.3, "effective_density_of_conduction_states_at_300_K_per_cm3": 5.9e+20, "distance_to_the_next_conduction_band_of_its_spin_eV": 0.1, "hole_mass_mₑ": 5.3, "hole_masses_by_direction_mₑ": {"in the ab plane": 3.6, "along c": "over 50"}, "hole_density_of_states_mass_mₑ": 6.5, "effective_density_of_valence_states_at_300_K_per_cm3": 4.1e+20, "distance_to_the_next_valence_band_of_its_spin_eV": 0.31}, "structure": {"cell": {"a": 4.823, "c": 8.65}, "sites": [["Tl", "1a", 0, 0, 0], ["Os", "1b", 0, 0, 0.5], ["P", "2d", "1/3", "2/3", 0.3009], ["O", "2d", "1/3", "2/3", 0.1294], ["O", "6g", 0.0544, 0.3487, 0.3678]], "relaxed_in": "r²SCAN", "starting_structure": "a calculated one, made by putting other elements into a structure from the Materials Project or the Crystallography Open Database and relaxing it with the learned potential PET-OMat"}, "ground_state": {"method": "r²SCAN", "program": "dft", "energy_above_hull_meV_per_atom": 6, "magnetic_order": "antiferromagnetic"}, "notes_on_the_results": {"notes": ["Electrons: 2.71 mₑ in the ab plane and 530 along c, with a harmonic mean of 4.05. Their density-of-states mass, with all bands and valleys, is 8.25 mₑ. At the edge's own wavevector, the next band of its spin lies 0.22 eV higher. Among the states within 0.1 eV of the edge, that vertical distance falls to about 0.10 eV.", "Holes: 3.56 mₑ in the ab plane and 230 along c, with a harmonic mean of 5.30. Their density-of-states mass, with all bands and valleys, is 6.49 mₑ. At the edge's own wavevector, the next band of its spin lies 0.39 eV lower. Among the states within 0.1 eV of the edge, that vertical distance falls to about 0.31 eV.", "The gap of these bands, 1.09 eV, is well under HSE06's, 2.23, so their edges may be other states than the real ones, or have other shapes.", "The magnetic cell is twice as large as the crystal's primitive cell. That folds the bands, so the next band can be the same one, brought from another wavevector.", "The remaining notes are on the crystal's structure and ground state.", "A non-collinear magnetic order, of which none was calculated, is likely to be lower.", "In its magnetic order, a distortion shifts atoms by up to 0.01 Å, which is averaged out in the structure that is given.", "Without a U, the gap in r²SCAN of a compound with moments on an open d shell can be several times too narrow."], "on_the_method": {"known_error": "We have no test on magnets or on bands as narrow as its electrons' and holes', whose masses depend strongly on the functional, and whose real carriers often hop as small polarons."}}, "run_times": {"this_property": ["r²SCAN single point with band energies, 4 runs (24 atoms, 144 k-points, spin-polarised): from 49 s (bands at 311 k-points) to 1.8 min (bands at 320 k-points) on 16 vCPUs (Intel Xeon), summing to 5.0 min.", "BoltzTraP2, band interpolation and Boltzmann transport (24 atoms, 10 bands, 372 irreducible k-points): 6 s on 4 vCPUs (AMD EPYC).", "Together these used 80 vCPU-minutes."]}}